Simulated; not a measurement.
{"formula": "C6H12F6O8S4Sr", "space_group": "C2/c", "property": "band gap", "method": {"name": "HSE06, without phonons or spin–orbit coupling, but for the values that name the coupling", "program": "dft"}, "notes": ["Coordinates of k are in the reciprocal axes of the conventional cell."], "caution": "The crystal's structure or ground state is in some doubt; see the notes after the results.", "structure": {"cell": {"a": 19.168, "b": 11.027, "c": 8.392, "beta": 112.03}, "sites": [["Sr", "4e", 0, 0.0114, 0.25], ["H", "8f", 0.092, 0.3111, 0.6635], ["H", "8f", 0.1077, 0.2889, 0.4676], ["H", "8f", 0.1816, 0.1163, 0.4138], ["H", "8f", 0.1843, 0.3338, 0.6628], ["H", "8f", 0.2243, 0.0026, 0.0664], ["H", "8f", 0.2379, 0.3521, 0.3957], ["C", "8f", 0.1036, 0.388, 0.0491], ["C", "8f", 0.1321, 0.2825, 0.6075], ["C", "8f", 0.2111, 0.0937, 0.549], ["O", "8f", 0.063, 0.1999, 0.1807], ["O", "8f", 0.073, 0.1781, 0.8995], ["O", "8f", 0.0795, 0.059, 0.5741], ["O", "8f", 0.187, 0.1956, 0.1605], ["S", "8f", 0.1075, 0.2213, 0.0756], ["S", "8f", 0.1534, 0.1274, 0.6678], ["F", "8f", 0.0385, 0.4229, 0.9293], ["F", "8f", 0.1113, 0.4422, 0.1975], ["F", "8f", 0.1595, 0.4259, 1.0025]], "relaxed_in": "r²SCAN+rVV10", "starting_structure": "a measured one from the Crystallography Open Database"}, "values": {"band_gap_eV": 6.91, "gap_type": "direct", "valence_top_at": "zone-boundary point k = (1, 0, 0)", "conduction_bottom_at": "zone-boundary point k = (1, 0, 0)", "least_direct_gap_eV": 6.91, "band_gap_with_spin_orbit_eV": 6.91}, "ground_state": {"method": "r²SCAN+rVV10", "program": "dft", "energy_above_hull_meV_per_atom": 265, "band_gap_eV": 5.75, "magnetic_order": "none"}, "notes_on_the_results": {"notes": ["Spin–orbit coupling doesn't change the gap in r²SCAN on this structure, and so is taken not to change HSE06's.", "The remaining notes are on the crystal's structure and ground state.", "The crystal's relaxation moved far from the starting structure.", "Its volume ends 8% smaller than in the measured structure from which it began. The calculation leaves out thermal and zero-point expansion."], "on_the_method": {"known_error": "In our tests on 19 crystals other than halides to which it gave over 6 eV, HSE06 missed the measured gap, mostly an edge of absorption, by 0.65 eV on average, and was usually too narrow."}}, "run_times": {"this_property": ["HSE06 single point with band energies (74 atoms, 9 k-points, bands at 5 k-points): 42 s on 32 vCPUs (AMD EPYC).", "r²SCAN single point, 2 runs (74 atoms): 8 s (12 k-points) and 19 s (60 k-points) on 16 vCPUs (AMD EPYC).", "r²SCAN single point with band energies, 2 runs (74 atoms, 12 k-points): 11 s (bands at 5 k-points) and 39 s (bands at 50 k-points) on 16 vCPUs (AMD EPYC).", "r²SCAN+SOC single point with band energies (74 atoms, 12 k-points, with a search for the band edges over many further k-points): 42 s on 16 vCPUs (AMD EPYC).", "Together these used 54 vCPU-minutes.", "Of these, the runs added for a study of the band edges with spin–orbit coupling (methods run: r²SCAN, r²SCAN+SOC) used 32 vCPU-minutes.", "A calculation may also rest on runs that weren't added for it."]}}